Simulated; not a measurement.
{"formula": "TlMnTiS3", "space_group": "Cmcm", "property": "relaxed structure and formation energy", "method": {"name": "r²SCAN", "program": "our DFT code", "known_error": "On magnetic metals in our tests, it missed measured formation enthalpies by 0.08 eV per atom and volumes by 2% on average. Its competing phases and elements may have used any of our builds. Put on one zero, their energies agreed within 0.13 meV per atom in nine of ten, but about one magnetic run in fifty ended in another state."}, "notes": ["A learned potential took the relaxation's first steps, and DFT finished it. No distortion of lower symmetry was looked for, except any that an order of spins or orbitals brings, so the crystal may be unstable against one.", "The values with spin–orbit coupling rest on a further run, with no atom moved and the spins started along c. All the others leave it out. In our tests on six compounds, our DFT code and VASP differed by 0.01 eV per atom on average in the coupling's effect on the formation energy.", "The hull is built from a list of measured and predicted phases of these elements, in the same method. Most of those were relaxed by a learned potential and then loosely by DFT, which in a few left the potential's cell as it was.", "In our tests the cohesive energies of 22 transition metals missed by 0.4 eV per atom on average, and a compound carries its elements' errors in proportion.", "Without spin–orbit coupling, which lowers free atoms of Tl, Pb, Bi and Po, the cohesive energy is too high.", "The states at the Fermi level are averaged over about 0.1 eV.", "A label such as S1 counts that element's sites, in the structure's order.", "Our list of phases has no other structure of this formula, so none was compared.", "Without a U, r²SCAN can turn an insulating sulfide or selenide with moments into a metal, as r²SCAN did GaV₄S₈ in our tests, though most such metals had no gap in HSE06 either.", "r²SCAN can give a metal moments that are too large, or that the real one lacks, and can choose the wrong order."], "structure": {"cell": {"a": 3.656, "b": 14.093, "c": 9.789}, "sites": [["Tl", "4c", 0, 0.2653, 0.25], ["Mn", "4c", 0, 0.555, 0.25], ["Ti", "4a", 0, 0, 0], ["S", "4c", 0, 0.9485, 0.25], ["S", "8f", 0, 0.38, 0.5336]], "relaxed_in": "r²SCAN", "before_relaxation": {"source": "a calculated one from the Alexandria database", "space_group": "Cmcm", "cell": {"a": 3.609, "b": 14.463, "c": 9.604}, "sites": [["Tl", "4c", 0, 0.2549, 0.25], ["Mn", "4c", 0, 0.5445, 0.25], ["Ti", "4a", 0, 0, 0], ["S", "4c", 0, 0.9431, 0.25], ["S", "8f", 0, 0.3824, 0.5387]]}}, "values": {"formation_energy_eV_per_atom": -1.122, "energy_above_hull_meV_per_atom": 59, "cohesive_energy_eV_per_atom": 4.27, "band_gap_eV": 0.0, "states_at_fermi_level_per_eV_per_atom": 0.28, "unenhanced_sommerfeld_coefficient_mJ_per_K2_per_mol_of_atoms": 0.66, "density_g_per_cm3": 5.31, "volume_Å3_per_atom": 21.02, "magnetic_order": "antiferromagnetic", "kind_of_order_is_decided_in_this_method": true, "net_moment_μB_per_formula_unit": 0.0, "formation_energy_with_spin_orbit_eV_per_atom": -1.097, "band_gap_with_spin_orbit_eV": 0.0, "states_at_fermi_level_with_spin_orbit_per_eV_per_atom": 0.28, "dimensions_of_bonding": 3, "is_polar": false, "nearest_neighbours_Å": {"Mn–S": 2.31, "Ti–S": 2.51, "Tl–S": 3.16}, "neighbours": {"Tl": "8 S (2 at 3.16, 2 at 3.21 and 4 at 3.47 Å), 2 Mn at 3.48 Å and 2 Tl at 3.66 Å", "Mn": "4 S (2 at 2.31 and 2 at 2.37 Å), 4 Ti at 3.15 Å and 2 Tl at 3.48 Å [MnS₄ tetrahedron, angles 101 to 133°]", "Ti": "6 S (4 at 2.51 and 2 at 2.55 Å) and 4 Mn at 3.15 Å [TiS₆ octahedron, angles 86 to 94°]", "S1": "2 Mn at 2.37 Å, 2 Ti at 2.55 Å and 2 Tl at 3.16 Å", "S2": "1 Mn at 2.31 Å, 2 Ti at 2.51 Å and 3 Tl (1 at 3.21 and 2 at 3.47 Å)"}, "shortest_distances_of_other_pairs_Å": {"Mn–Mn": 3.66, "Ti–Ti": 3.66}, "lowest_mixture_of_other_formulas": [{"formula": "MnS", "space_group": "F-43m", "share_of_atoms": 0.333, "formation_energy_eV_per_atom": -1.12, "structure_is_from": "the Materials Project"}, {"formula": "Tl4TiS4", "space_group": "P2_1/c", "share_of_atoms": 0.321, "formation_energy_eV_per_atom": -0.853, "structure_is_from": "the Materials Project"}, {"formula": "TlTi6S8", "space_group": "P-3", "share_of_atoms": 0.179, "formation_energy_eV_per_atom": -1.566, "structure_is_by_analogy": true}, {"formula": "TlTi5S8", "space_group": "C2/m", "share_of_atoms": 0.167, "formation_energy_eV_per_atom": -1.527, "structure_is_from": "the Materials Project"}], "energy_above_that_mixture_meV_per_atom": 59}, "notes_on_the_results": {"notes": ["Through its 8 S, Tl shares faces with 2 Tl, edges with 4 Tl, 3 Mn and 6 Ti, and corners with 4 Mn and 4 Ti. Through its 4 S, Mn shares edges with 3 Tl and 4 Ti, and corners with 4 Tl and 2 Mn (Mn–S–Mn 101°). Through its 6 S, Ti shares edges with 6 Tl, 4 Mn and 2 Ti, and corners with 4 Tl and 2 Ti (Ti–S–Ti 147°).", "The formation energy is relative to hcp Tl, antiferromagnetic δ-Mn (lower in r²SCAN than its usual form), ω-Ti (lower in r²SCAN than its usual form) and orthorhombic S₈.", "The MnS in the mixture lies 45 meV per atom below its usual form, which is in space group Fm-3m (COD 9008675).", "It has no gap, as the valence and conduction bands overlap, by at least 0.52 eV.", "With spin–orbit coupling it has no gap, as the valence and conduction bands overlap by at least 0.53 eV. Without it there is none, as they overlap by at least 0.52 eV. The two overlaps come from different k-points, so a change in them needn't all be the coupling's."]}, "run_times": {"relaxation_and_ground_state": ["The learned potential PET-OMat, first guess at the structure, which DFT may not use (12 atoms): 8 s on 4 vCPUs (AMD EPYC).", "Our DFT code, r²SCAN single point (12 atoms, 40 k-points, spin-polarised): 44 s on 4 vCPUs (Intel Xeon).", "Our DFT code, r²SCAN single point (12 atoms, 180 k-points, spin-polarised, light settings): 25 s on 16 vCPUs (Intel Xeon).", "Our DFT code, r²SCAN relaxation, 5 runs (spin-polarised): from 30 s (24 atoms, 216 k-points, 2 steps) to 99 s (24 atoms, 84 k-points, 9 steps) on 16 vCPUs (Intel Xeon), summing to 3.9 min.", "Our DFT code, r²SCAN single point, 12 runs (spin-polarised, light settings): from 10 s (12 atoms, 180 k-points) to 2.1 min (48 atoms, 48 k-points) on 16 vCPUs, summing to 9.6 min.", "Our DFT code, r²SCAN single point with band energies, 3 runs (24 atoms, 216 k-points, spin-polarised): from 29 s (bands at 26 k-points) to 1.7 min (bands at 120 k-points) on 16 vCPUs, summing to 3.1 min.", "Our DFT code, r²SCAN single point with density of states (24 atoms, 32 k-points, 256-point k-mesh for the density of states, spin-polarised): 28 s on 16 vCPUs (Intel Xeon).", "Our DFT code, r²SCAN+SOC single point with density of states (24 atoms, 32 k-points, 256-point k-mesh for the density of states): 1.7 min on 16 vCPUs (Intel Xeon).", "Our DFT code, r²SCAN+SOC single point with band energies (24 atoms, 32 k-points, bands at 13 k-points): 66 s on 16 vCPUs (Intel Xeon).", "Together these used 5.5 vCPU-hours."]}}